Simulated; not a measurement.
{"formula": "SrTbCuSe3", "space_group": "Cmcm", "property": "effective masses", "method": {"name": "r²SCAN without spin–orbit coupling or phonons, as the bare bands' conductivity masses, averaged over each edge's carriers at 300 K", "program": "Our DFT code and BoltzTraP2 26.3.1", "known_error": "We have no test with 4f electrons in the core, and in our tests against HSE06 with spin–orbit coupling, r²SCAN's mean masses were 8% off for the electrons of 12 semiconductors and 13% off for the holes of nine, which were mostly too light."}, "notes": ["A carrier's mass is the harmonic mean over directions.", "The distance to the next band is the least at one k-point, among the states within 0.1 eV of the edge.", "Real 4f levels, which are left out, can lie within the gap, and then take the place of a band edge.", "Coordinates of k are in the reciprocal axes of the conventional cell.", "The remaining notes are on the crystal's structure and ground state.", "Tb is calculated as trivalent, with its 4f electrons held in the core, so their moment and levels are left out. Its PAW file is pslibrary's, regenerated with an added f projector that was set by agreement with VASP.", "r²SCAN puts Cu's and Ag's filled d levels too high, so such a compound's gap is typically 0.6 to 1.1 eV too narrow, and can close."], "values": {"electron_mass_mₑ": 0.61, "electron_masses_by_direction_mₑ": {"along a": 0.34, "along b": 0.96, "along c": 1.0}, "electron_density_of_states_mass_mₑ": 0.69, "effective_density_of_conduction_states_at_300_K_per_cm3": 1.4e+19, "conduction_bottom_at": "zone-boundary point k = (0, 1, 0)", "distance_to_the_next_conduction_band_eV": 0.38, "hole_mass_mₑ": 0.89, "hole_masses_by_direction_mₑ": {"along a": 0.6, "along c": 0.85, "along b": 1.8}, "hole_density_of_states_mass_mₑ": 1.2, "effective_density_of_valence_states_at_300_K_per_cm3": 3.2e+19, "valence_top_at": "Γ", "distance_to_the_next_valence_band_eV": 0.0}, "structure": {"cell": {"a": 4.09, "b": 13.562, "c": 10.643}, "sites": [["Sr", "4c", 0, 0.2487, 0.25], ["Tb", "4a", 0, 0, 0], ["Cu", "4c", 0, 0.5279, 0.25], ["Se", "4c", 0, 0.9219, 0.25], ["Se", "8f", 0, 0.3615, 0.5686]], "relaxed_in": "r²SCAN", "starting_structure": "a calculated one from the Alexandria database"}, "ground_state": {"method": "r²SCAN", "program": "our DFT code", "energy_above_hull_meV_per_atom": 0, "magnetic_order_without_4f_moments": "none"}, "run_times": {"this_property": ["Our DFT code, r²SCAN single point with band energies (12 atoms, 48 k-points, bands at 42 k-points): 31 s on 4 vCPUs (Intel Xeon).", "Our DFT code, r²SCAN single point with band energies, 5 runs (12 atoms, 48 k-points): from 14 s (bands at 115 k-points) to 27 s (bands at 320 k-points) on 16 vCPUs (Intel Xeon), summing to 1.7 min.", "BoltzTraP2, band interpolation and Boltzmann transport (12 atoms, 6 bands, 514 irreducible k-points): 15 s on 4 vCPUs (AMD EPYC).", "Together these used 30 vCPU-minutes."]}}